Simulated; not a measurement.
{"capacitor": "A film of wurtzite AlN (0001), 10 cation planes thick, at the polar bulk's lattice, between Al(111) electrodes", "model": "It's a periodic stack at 0 K, which starts as one domain with abrupt, coherent interfaces, though the search may move their outermost anions. One slab of the electrode joins the film's top to the next image's bottom, which shorts the capacitor. The cell's area is 58.3 Å², each plane has 7 of the film's cations, and the electrodes are strained onto it. Unless a change is named, the film starts stoichiometric, in whole bilayers. Polarisation is counted from the flat, layered form's, so it points to the metal-polar face.", "method": "Plane-wave PAW DFT in VASP 6.6.1 at 520 eV, with 4 irreducible k-points, Gaussian smearing of 0.15 eV and no spin. For each face the learned potential PET-MAD proposed structures, from a basin-hopping search of the registry and the outermost atoms' places, at one orientation of the electrode. Where it found several low ones, they were ranked by three DFT steps each, in a film of 6 cation planes whose middle was held as in the bulk. The whole stack's atoms and its third cell vector were then relaxed in r²SCAN+rVV10, with PET-MAD proposing the steps. Every other method is a single point on that structure. A barrier is the distance from the Fermi level to the film's band edge, extrapolated to its outermost cations along the straight line of the electrostatic potential at its middle's atoms, whose slope is the field. In a polar (001) fluorite that line is fitted with a tail from each face, which falls to 31% a plane, so its field is the one that the middle would have without the faces' distortions. r²SCAN+rVV10's edges are those of a crystal that repeats the film's middle, on a Γ-centred mesh and without spin–orbit coupling. Each other method's edges are those, moved by its difference from r²SCAN+rVV10 in the bulk. r²SCAN+rVV10, PBEsol, LDA and RPBE, whose gaps are too small, are each self-consistent in the whole stack, as is TASK, whose gap is wider. The values with HSE06's edges keep r²SCAN+rVV10's potential and Fermi level in the stack. The polarisation is the Berry phase of the crystal that repeats the middle, and the displacement field adds the electrons' response to the film's field, by PBEsol's optical permittivity. A layer's offset is null where it lacks a fifth or more of the bulk's anions. A contact is a pair within 1.2 times the sum of its covalent radii, and isn't a bond where anions lie between two metals.", "known_errors": "These ideal interfaces miss our marks against measured ones, which are rough, oxidised and full of defects. Our 52 barriers with HSE06's edges are a mean of 0.6 eV (28%) off, counting three that we couldn't calculate as wholly wrong, and their changes between electrodes 0.47 eV (94%), with 71% of signs right. In GaN the Fermi level always came out too near the valence band, by up to 1.2 eV. In our own tests, HSE06 in the whole stack differed from its edges alone by a mean of 0.15 eV, and by up to 0.7 (25%). An electrode twice as thick moved two stacks' barriers by up to 0.07 eV (3%), and Quantum ESPRESSO matched VASP's PBEsol barriers to a mean of 0.01 eV (under 1%). The barriers' changes on switching also miss our mark. Eight are a mean of 0.7 eV (130%) from measured ones, which is worse than guessing no change. SrRuO₃'s screening length on BaTiO₃ is 2.1 and 3.4 times two measured ones. An electrode twice as thick moved two stacks' changes by 0.05 eV (14 and 10%). Faces of nearly the same energy can have very different barriers, and the search can miss a lower one. Between HfO₂, Hf₀.₅Zr₀.₅O₂ and ZrO₂ on one electrode, beyond the usual shift between those films, 30% of the barriers differed by over 0.25 eV (14% of their mean), and the worst by 2.5 eV, which can reverse the change on switching. So such a difference may come from the face that was found, and not from the film or electrode.", "numerical_checks": "The relaxation took 7 DFT points, and left a largest force of 0.017 eV/Å. A single point with spin ended with no moment over 0.05 µB. A finer k-mesh moves PBEsol's barriers by up to 0.025 eV (0.6% of its gap), and the voltage across the film from 0.070 to 0.084 V (by 20%).", "the_film's_bulk": {"lattice": "stress-free", "atoms_in_its_cell": 4, "that_cell's_r²SCAN+rVV10_edges_A": [3.101, 3.101, 4.968], "angles_deg": [90.0, 90.0, 120.0], "gaps_eV": {"r²SCAN+rVV10": 4.93, "PBEsol": 4.22, "LDA": 4.32, "RPBE": 4.34, "TASK": 6.01, "HSE06": 5.67}, "the_polar_phase's_r²SCAN+rVV10_polarisation_across_the_film_uC_per_cm2": 135.2, "its_PBEsol_optical_permittivity": 4.7}, "the_electrodes": {"crystal": "fcc Al", "face": "Al(111)", "r²SCAN+rVV10_bulk_a_b_c_A": [3.984, 3.984, 3.984], "principal_strains_to_fit_the_film_percent": [-2.9, -2.9], "atomic_planes": 5, "atoms_in_its_first_plane": {"Al": 9}}, "on_switching": {"about": "The downward state is the upward one inverted. Each polarity has its own lowest interfaces, so these include any change in their bonding or registry, which a real electrode may not follow. The effective screening length is ε₀ times the barrier's change over the displacement field's, and is negative where that bonding outweighs the imperfect screening.", "either_electrode": {"electron_barrier_with_the_polarisation_pointing_away_less_towards_it_eV": {"r²SCAN+rVV10": -0.09, "PBEsol": -0.07, "LDA": -0.06, "RPBE": -0.07, "TASK": -0.14, "the_methods_agree_in_sign": "yes", "PBEsol_on_a_finer_k-mesh": -0.08}, "r²SCAN+rVV10_effective_screening_length_A": -0.003}}, "polarised_upwards": {"outcome": "It stays polar, with 100% of the bulk's polarisation across its middle.", "between_the_outermost_cation_planes_A": 22.4, "barriers_at_the_bottom_and_top_eV": {"HSE06's edges on r²SCAN+rVV10's line-up": {"for_electrons": [2.34, 2.43], "for_holes": [3.33, 3.24]}, "r²SCAN+rVV10": {"for_electrons": [2.25, 2.33], "for_holes": [2.68, 2.59]}, "PBEsol": {"for_electrons": [1.81, 1.88], "for_holes": [2.41, 2.34]}, "LDA": {"for_electrons": [1.9, 1.95], "for_holes": [2.42, 2.37]}, "RPBE": {"for_electrons": [1.91, 1.98], "for_holes": [2.43, 2.35]}, "TASK": {"for_electrons": [2.98, 3.12], "for_holes": [3.03, 2.89]}, "PBEsol_on_a_finer_k-mesh": {"for_electrons": [1.82, 1.91], "for_holes": [2.4, 2.31]}}, "upward_field_in_the_film_MV_per_cm": {"r²SCAN+rVV10": 0.4, "PBEsol": 0.3, "LDA": 0.3, "RPBE": 0.3, "TASK": 0.6}, "r²SCAN+rVV10_in_the_middle": {"upward_polarisation_of_its_structure_at_no_field_uC_per_cm2": 135.4, "upward_displacement_field_uC_per_cm2": 135.5, "strain_across_the_film_percent": 0.1}, "r²SCAN+rVV10_cation_planes_from_the_bottom": {"height_A": [0.0, 2.49, 4.97, 7.46, 9.94, 12.43, 14.91, 17.39, 19.88, 22.4], "cations'_offset_above_their_layer's_anions_A": [0.58, 0.59, 0.59, 0.59, 0.59, 0.59, 0.59, 0.59, 0.59, 0.62], "that_offset_in_the_bulk_A": [0.59, 0.59, 0.59, 0.59, 0.59, 0.59, 0.59, 0.59, 0.59, 0.59], "states_at_the_Fermi_level_per_eV_and_cation": [0.0036, 0.00034, 3.3e-05, 3.4e-06, 7.9e-07, 2.9e-06, 3.8e-05, 0.00033, 0.0042, 0.032], "cations'_mean_Bader_charge_e": [2.4, 2.4, 2.4, 2.4, 2.4, 2.4, 2.4, 2.4, 2.4, 2.13]}, "r²SCAN+rVV10_interfaces": {"bottom": {"outermost_cations_to_the_electrode's_first_plane_A": 2.85, "that_plane's_buckling_A": 2.01, "outermost_non-metals'_heights_beyond_those_cations_A": {"N": [0.46, 0.59, 0.59, 0.59, 0.61, 0.61, 0.62]}, "contacts_from_the_film_to_the_electrode": [{"pair": "N–Al", "per_nm2": 12.0, "shortest_and_mean_A": [1.91, 1.93]}, {"pair": "Al–Al", "per_nm2": 1.7, "shortest_and_mean_A": [2.9, 2.9]}], "Bader_charge_of_the_electrode's_nearer_half_e_per_nm2": 6.88, "outermost_non-metals'_mean_Bader_charges_e": {"N": -2.41}, "search": "PET-MAD relaxed 192 structures, and DFT tried 3. In J/m² over the chosen one they had 0.00, 0.25, 0.25 in r²SCAN+rVV10, roughly, and 0.00, 0.30, 0.31 on PET-MAD."}, "top": {"outermost_cations_to_the_electrode's_first_plane_A": 2.59, "that_plane's_buckling_A": 0.16, "outermost_non-metals'_heights_beyond_those_cations_A": {"N": [-0.63, -0.63, -0.63, -0.63, -0.62, -0.62, -0.59]}, "contacts_from_the_film_to_the_electrode": [{"pair": "Al–Al", "per_nm2": 12.0, "shortest_and_mean_A": [2.68, 2.78]}], "Bader_charge_of_the_electrode's_nearer_half_e_per_nm2": -3.35, "outermost_non-metals'_mean_Bader_charges_e": {"N": -2.41}, "search": "Of 192 structures relaxed on PET-MAD, no other was distinct and low enough to try in DFT."}}, "r²SCAN+rVV10_structure": {"formula": "N70Al115", "cell_A": [[-1.55, 8.056, 0.0], [-7.752, 2.685, 0.0], [-1.013, -1.195, 38.095]], "only_these_atoms_are_printed": "those from 0.7 Å inside the outermost cations' planes to 3.7 Å outside", "atoms_x_y_z_A": "Al -5.99 9.30 -2.52; Al -4.56 6.03 -2.52; Al -8.08 6.41 -2.51; Al -5.84 3.63 -2.47; Al -1.71 1.34 -2.47; Al -1.78 6.03 -2.47; Al -3.11 3.67 -2.39; N -6.20 9.04 -0.62; N -7.77 6.36 -0.61; N -4.66 6.34 -0.61; N -6.20 3.66 -0.59; N -1.57 1.00 -0.59; N -1.57 6.34 -0.59; N -3.11 3.67 -0.46; Al -7.76 2.77 -0.05; Al -4.66 8.13 -0.03; Al -6.22 5.46 -0.02; Al -7.75 8.15 -0.02; Al -4.66 2.76 0.04; Al -1.55 2.78 0.04; Al -3.12 5.46 0.04; N -6.21 5.46 21.76; N -7.76 8.13 21.77; N -7.76 2.76 21.77; N -1.56 2.77 21.77; N -4.67 2.77 21.78; N -4.65 8.15 21.78; N -3.11 5.45 21.80; Al -6.21 9.04 22.38; Al -4.67 6.36 22.39; Al -6.23 3.67 22.40; Al -7.76 6.34 22.40; Al -3.12 3.65 22.40; Al -1.54 6.35 22.40; Al -1.55 0.99 22.41; Al -7.73 4.54 24.90; Al -3.08 5.44 24.95; Al -8.25 7.20 24.98; Al -5.64 6.36 24.99; Al -8.76 9.88 25.00; Al -5.16 3.66 25.00; Al -2.59 2.75 25.00; Al -3.56 8.13 25.02; Al -6.18 9.02 25.06"}}, "notes_on_the_results": {"doubts": ["In this stack, the bottom electrode's planes 1 and 2, counted from the film, rearranged, with atoms up to 1.2 Å (rms) from its crystal's sites."]}, "run_times": ["r²SCAN+rVV10 relaxation of the film's bulk crystal in VASP (4 atoms): 126 s on 32 vCPUs (AMD EPYC).", "r²SCAN+rVV10, PBEsol, LDA, RPBE, TASK band edges of the film's bulk crystal in VASP (4 atoms): 22 s on 32 vCPUs (AMD EPYC).", "HSE06 band edges of the film's bulk crystal in VASP (4 atoms): 49 s on 32 vCPUs (AMD EPYC).", "r²SCAN+rVV10 Berry phases and PBEsol optical permittivity of the film's bulk crystal in VASP (4 atoms): 206 s on 32 vCPUs (Intel Xeon).", "r²SCAN+rVV10 relaxation of an electrode's bulk crystal in VASP (4 atoms): 194 s on 16 vCPUs (AMD EPYC).", "search for an interface's structure with the learned potential PET-MAD, 2 runs (101 atoms): 590 to 599 s each on 32 vCPUs (AMD EPYC).", "first relaxation of a capacitor with the learned potential PET-MAD, 4 runs (129 to 185 atoms): 15 to 23 s each on 8 vCPUs (AMD EPYC, Intel Xeon).", "r²SCAN+rVV10 relaxation of a capacitor in VASP, with steps from PET-MAD, 5 runs (129 to 185 atoms): 1,293 to 8,168 s each on 32 vCPUs (AMD EPYC).", "r²SCAN+rVV10 single point of a capacitor in VASP, with Bader charges by critic2 (185 atoms): 1,077 s on 32 vCPUs (AMD EPYC).", "PBEsol, LDA, RPBE single points of a capacitor in VASP (185 atoms): 1,056 s on 32 vCPUs (AMD EPYC).", "PBEsol single point of a capacitor in VASP (185 atoms): 571 s on 32 vCPUs (Intel Xeon).", "r²SCAN+rVV10 single point of a capacitor with spin in VASP (185 atoms): 2,914 s on 32 vCPUs (AMD EPYC).", "TASK single point of a capacitor in VASP (185 atoms): 1,015 s on 32 vCPUs (Intel Xeon).", "r²SCAN+rVV10 band edges and Berry phase of a crystal that repeats the film's middle in VASP (4 atoms): 46 s on 32 vCPUs (AMD EPYC)."]}